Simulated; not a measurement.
{"formula": "AgZnGaSe3", "space_group": "Cm", "property": "spin–orbit splittings at the band edges", "method": {"name": "r²SCAN with spin–orbit coupling", "program": "dft", "known_error": "In our tests on 11 semiconductors with no atom heavier than tellurium, r²SCAN's split-off energies were typically 5% under the measured ones (in Carrier and Wei, arXiv:cond-mat/0403409), while its gaps are usually too narrow, and its spin splittings have had only one test against measurement (Sakano et al., arXiv:1205.3005)."}, "notes": ["The bands, and so the gap, were made self-consistent with spin–orbit coupling, with no atom moved.", "Coordinates of k are in the reciprocal axes of the conventional cell.", "The remaining notes are on the crystal's structure and ground state.", "r²SCAN+rVV10 puts Cu's and Ag's filled d levels too high, so such a compound's gap is typically 0.6 to 1.1 eV too narrow, and can close."], "caution": "Some of these results are doubtful; see the notes after them.", "values": {"r²SCAN_gap_without_the_coupling_eV": 0.58, "r²SCAN_gap_with_the_coupling_eV": 0.58, "valence_top_at": "near k = (0.99, 0, 0)", "conduction_bottom_at": "Γ", "valence_spin_splitting_meV": 0, "valence_spin_splitting_coefficient_α_eV_Å": "under 0.05", "conduction_spin_splitting_meV": 0, "conduction_spin_splitting_coefficient_α_eV_Å": 0.14}, "structure": {"cell": {"a": 13.525, "b": 3.983, "c": 5.901, "beta": 116.05}, "sites": [["Ag", "2a", 0, 0, 0], ["Zn", "2a", 0.3319, 0, 0.346], ["Ga", "2a", 0.6632, 0, 0.6591], ["Se", "2a", 0.1751, 0, 0.9172], ["Se", "2a", 0.497, 0, 0.2872], ["Se", "2a", 0.8209, 0, 0.5714]], "relaxed_in": "r²SCAN+rVV10", "starting_structure": "a calculated one, made by putting other elements into a structure from the Materials Project or the Crystallography Open Database and relaxing it with the learned potential PET-OMat"}, "ground_state": {"method": "r²SCAN+rVV10", "program": "dft", "energy_above_hull_meV_per_atom": 20, "magnetic_order": "none"}, "notes_on_the_results": {"notes": ["r²SCAN's gap with the coupling, 0.58 eV, is well under HSE06's with spin–orbit coupling, 1.14, which can make the spin splittings many times too large.", "Without the coupling, neither edge is a threefold level that lies clear of the other bands, so no split-off energy is given.", "Spins at the valence edge: the band's two branches lie within 1 meV of each other. Near the zone-boundary point k = (1, 0, 0) they have no splitting that is linear in k, or one with a coefficient under 0.05 eV Å.", "Spins at the conduction edge: the band's two branches lie within 1 meV of each other. Near Γ they part by 2αk, with a linear coefficient α of 0.14 eV Å along [2 0 3] and next to nothing across it. The spins keep mostly to one axis, along [0 1 0]. Their component along it makes up 93% of their squared length, with each direction of k weighted by its splitting squared."]}, "run_times": {"this_property": ["r²SCAN single point, 2 runs (6 atoms): 5 s (64 k-points) and 18 s (315 k-points) on 4 vCPUs (AMD EPYC).", "r²SCAN single point with band energies (6 atoms, 160 k-points, bands at 283 k-points): 13 s on 16 vCPUs (AMD EPYC).", "r²SCAN single point with band energies (6 atoms, 160 k-points, bands at 10 k-points): 10 s on 4 vCPUs (AMD EPYC).", "r²SCAN+SOC single point with band energies (6 atoms, 120 k-points, with a search for the band edges): 86 s on 16 vCPUs (AMD EPYC).", "Together these used 29 vCPU-minutes."]}}